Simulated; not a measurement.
{"fragment": "Mo((CH3)3CN)2(N(CH3)2)2", "formula": "MoC12H30N4", "face": "tetragonal MoSi₂(112)", "about": "Part of a network of reactions for the thermal atomic layer deposition of MoSi2 on itself. The slab was cut from the crystal at rev-vdW-DF2's lattice (a = 3.215, c = 7.867 Å), and is 8.3 Å thick, with its lowest 57% of atoms held and Si outermost. In rev-vdW-DF2 it had the lowest surface energy of 19 endings of 9 low-index faces that aren't polar, each in its smallest cell, at chemical potentials midway between those of the film's equilibria with its two neighbouring solids. In rev-vdW-DF2's tests of this slab with Cl, CO and an adatom, a finer k-mesh than the energies' moved an energy of adsorption by up to 0.02 eV (1.8%), a wider cell (where the site was the same) by 0.03 eV (2.3%), and more held layers by 0.09 eV (7.4%), where the percentages are of those energies' mean size. Its outer atoms shift off their symmetric places, in patterns that lie within 0.02 eV a cell of one another. The film is taken to be this form of the crystal, though it may grow in another, or be amorphous.", "method": "Plane-wave PAW DFT. rev-vdW-DF2 made the structures and vibrations, from starts that learned potentials proposed, and r²SCAN+rVV10, optB88-vdW and RPBE are single points on those structures. optB88-vdW is close kin to rev-vdW-DF2, so their agreement shows little, and RPBE has no dispersion, so it binds large fragments too weakly. A star marks what is adsorbed. Each fragment is alone in its cell on a clean face, where a film that grows is crowded and rough. Energies are electronic, with no zero-point energy unless they say so. The slab is Mo32Si80, with its lowest 64 atoms held, in a cell of 1.65 nm² by 27.5 Å, with a dipole correction. Its k-mesh is 2×2 shifted for structures and 2×2 shifted for energies, which are extrapolated from a Gaussian smearing of 0.2 eV. Each energy had a search for lower electronic states. rev-vdW-DF2's also tested for a magnet, and the other methods have spin only where it found one. Free molecules and solids were relaxed in rev-vdW-DF2 too, in cells and meshes of their own, and each method has one cutoff for them and the slab. Atoms count as bonded within 1.22 times the sum of their covalent radii plus 0.1 Å, and hollows of different stacking aren't told apart. Wavenumbers are with the slab held still, so by the reduced mass the stretch of a bond to one of its atoms is too low, by up to about half where that atom is much the lighter.", "search": "The learned potential PET-MAD relaxed 112 starts, which were made by bringing the free molecule down onto the face, and as that could put its centre on the slab, 72 more that were docked. It then tried 96 changes to the lowest. Another learned potential relaxed 144 more starts. DFT relaxed 4 of the proposed structures.", "known_errors": ["Against 9 binding energies of H, O and small molecules on Ru, Rh and Ir, derived from measurements, the mean absolute error was 0.33 eV (29% of the mean size) in rev-vdW-DF2, 0.49 (43%) in r²SCAN+rVV10, 0.33 (29%) in optB88-vdW and 0.29 (25%) in RPBE. In rev-vdW-DF2, all of them were too strong. RPBE's error is mostly that of NH₃ and two alkanes, which it binds too weakly or not at all. In rev-vdW-DF2, 7 differences between them of over 0.2 eV (0.61 on average) were 25% off, and 100% had the right sign. So rev-vdW-DF2 missed our pass mark (0.2 eV and 25%, with differences under 50% off and 85% right in sign). Trends between faces are barely tested. No measured case had a halogen, a precursor or a large ligand, or was on Mo or a compound.", "In all 26 whole reactions that were checked against tabulated enthalpies (of metal halides, carbonyls and RuO₄), all four methods put the way from the gaseous precursor to the film too far uphill, by a mean 1.6 to 1.9 eV a molecule (47% to 57% of the mean size). Their spread doesn't show this error, and how it's shared among the steps is unknown.", "A random 75 early fragments were searched again, about three times as hard and from another seed. In rev-vdW-DF2 that found a state over 0.1 eV lower (3% of a mean formation energy) in 6 of them, by at most 0.8 eV. The larger ones among them had had about 50 to 65 starts on PET-MAD, where later ones have 112."], "adsorption_energy_eV": {"reaction": "Mo((CH3)3CN)2(N(CH3)2)2(g) → Mo((CH3)3CN)2(N(CH3)2)2*", "rev-vdW-DF2": -3.08, "r²SCAN+rVV10": -3.47, "optB88-vdW": -3.25, "RPBE": -0.06, "range": "3.41 eV, 138% of their mean size (0.39 eV without RPBE)", "signs": "agree"}, "formation_energy_eV": {"reaction": "Mo(solid) + 12 CH4(g) + 4 NH3(g) → Mo((CH3)3CN)2(N(CH3)2)2* + 15 H2(g)", "rev-vdW-DF2": 7.44, "r²SCAN+rVV10": 8.53, "optB88-vdW": 6.87, "RPBE": 12.93, "range": "6.06 eV, 68% of their mean size (1.66 eV without RPBE)", "signs": "agree"}, "desorption": {"about": "Whole, by detailed balance with an ideal gas, assuming that every collision sticks with no barrier, on 15 sites a nm². It may react sooner. The adsorbate's atoms vibrate harmonically on a rigid slab, with imaginary modes and those under 50 cm⁻¹ raised to that, which understates the entropy of what is loosely bound.", "°C": [200, 300, 400], "rev-vdW-DF2_zero_point_change_on_adsorbing_eV": 0.11, "free_energy_of_adsorption_at_10_Pa_eV": {"rev-vdW-DF2": [-1.15, -0.76, -0.38], "r²SCAN+rVV10": [-1.54, -1.15, -0.76], "optB88-vdW": [-1.32, -0.93, -0.55]}, "log10_rate_constant_per_s": {"rev-vdW-DF2": [-8.6, -3.1, 0.7], "r²SCAN+rVV10": [-12.7, -6.5, -2.1], "optB88-vdW": [-10.4, -4.6, -0.5], "range": [4.1, 3.4, 2.8]}, "unbound_at_this_structure_or_too_weakly_bound_for_a_rate_in": ["RPBE"]}, "in_rev-vdW-DF2": {"bonded": "Mo to 1 Mo and 2 Si; N to 1 Si (×2)", "bonds_to_the_slab_Å": {"Mo1–Si(s)": [2.8, 3.17], "Mo1–Mo(s)": [3.02], "N15–Si(s)": [1.75], "N43–Si(s)": [1.83]}, "own_bonds_Å": {"C2–C6": 1.54, "C6–C7": 1.53, "C6–C11": 1.54, "Mo1–N15": 2.0, "C6–N15": 1.5, "C16–C20": 1.54, "C20–C21": 1.54, "C20–C25": 1.54, "Mo1–N29": 1.75, "C20–N29": 1.46, "Mo1–N34": 1.97, "C30–N34": 1.45, "N34–C35": 1.45, "Mo1–N43": 2.48, "C39–N43": 1.48, "N43–C44": 1.48}, "bader_charge_e": -0.96, "bader_charges_e": {"Mo1": 1.8, "C2": 0.01, "C6": 0.35, "C7": 0.03, "C11": 0.01, "N15": -1.5, "C16": 0.02, "C20": 0.38, "C21": 0.02, "C25": 0.03, "N29": -0.99, "C30": 0.35, "N34": -1.03, "C35": 0.32, "C39": 0.3, "N43": -1.36, "C44": 0.3}, "work_function_eV": {"clean": 4.59, "with_it": 3.46}, "d_band_centre_of_the_bonded_atoms_when_clean_eV": -0.28, "largest_move_of_a_slab_atom_Å": 0.19, "wavenumbers_cm-1": "41 50 63 70 74 81 102 110 116 129 134 141 149 161 169 182 204 216 225 229 234 235 240 254 264 271 279 281 290 292 300 307 312 317 332 352 359 366 381 400 431 467 470 513 516 531 542 563 668 777 788 889 893 896 898 900 925 936 937 939 1003 1006 1009 1011 1012 1029 1047 1071 1093 1097 1120 1130 1150 1154 1172 1185 1190 1192 1200 1201 1224 1333 1335 1336 1338 1364 1368 1377 1381 1396 1402 1405 1412 1416 1418 1421 1424 1425 1427 1428 1432 1434 1438 1439 1441 1445 1447 1448 1455 1462 1466 2853 2874 2888 2895 2900 2915 2932 2934 2941 2943 2945 2960 2961 2981 2991 2996 3001 3007 3009 3014 3016 3020 3022 3026 3031 3039 3041 3047 3048 3057", "poses_and_their_eV_above_it_on_the_structures_mesh": [["Mo to 1 Mo and 2 Si; N to 1 Si (×2)", 0.0], ["Mo to 1 Mo and 2 Si; N to 1 Si (×2)", 0.22], ["Mo to 4 Si; N to 1 Si (×3)", 0.36], ["Mo to 1 Mo and 4 Si; N to 1 Si (×4)", 0.36]], "structure_Å": "Mo1 0.00 0.00 1.98; C2 2.16 3.49 2.84; H3 2.71 4.00 3.64; H4 2.54 3.86 1.87; H5 1.10 3.75 2.91; C6 2.37 1.97 2.95; C7 1.98 1.51 4.37; H8 2.34 0.49 4.57; H9 2.45 2.18 5.10; H10 0.90 1.54 4.52; C11 3.86 1.65 2.76; H12 4.26 2.07 1.83; H13 4.44 2.10 3.59; H14 4.05 0.57 2.77; N15 1.54 1.27 1.92; C16 -1.40 3.15 3.75; H17 -1.28 3.53 2.72; H18 -0.43 3.16 4.25; H19 -2.08 3.83 4.29; C20 -2.01 1.74 3.73; C21 -3.44 1.84 3.18; H22 -3.94 0.86 3.15; H23 -3.43 2.27 2.17; H24 -4.04 2.50 3.83; C25 -2.05 1.16 5.16; H26 -1.03 1.08 5.58; H27 -2.51 0.17 5.17; H28 -2.64 1.83 5.81; N29 -1.19 0.86 2.91; C30 0.54 -1.58 4.56; H31 0.62 -2.68 4.70; H32 -0.48 -1.26 4.77; H33 1.22 -1.12 5.31; N34 0.93 -1.21 3.22; C35 2.23 -1.75 2.84; H36 2.55 -1.36 1.86; H37 2.19 -2.86 2.76; H38 3.00 -1.49 3.60; C39 -1.13 -3.22 2.43; H40 -1.23 -3.20 3.52; H41 -1.75 -4.04 2.03; H42 -0.08 -3.42 2.17; N43 -1.56 -1.92 1.87; C44 -2.91 -1.63 2.39; H45 -3.34 -0.76 1.89; H46 -3.59 -2.49 2.22; H47 -2.85 -1.43 3.47; Mo(s) -0.06 -0.10 -1.04; Si(s) -1.54 -1.98 0.04; Si(s) 1.67 1.35 0.18"}, "run_times": ["a search for a fragment's poses with the learned potential PET-MAD (159 atoms): 3,012 s on 16 vCPUs (AMD EPYC).", "relaxations with a learned potential, and not DFT (159 atoms): 61 s on one shared H100.", "rev-vdW-DF2 relaxation of a slab, 5 runs (112 to 159 atoms): 64 to 2,976 s each on 16 vCPUs (AMD EPYC, Intel Xeon).", "rev-vdW-DF2 single point on a slab, with a search for lower electronic states, 3 runs (112 to 159 atoms): 41 to 331 s each on 16 vCPUs (AMD EPYC).", "r²SCAN+rVV10 single point on a slab, with a search for lower electronic states, 2 runs (112 to 159 atoms): 120 to 382 s each on 16 vCPUs (AMD EPYC, Intel Xeon).", "optB88-vdW single point on a slab, with a search for lower electronic states, 2 runs (112 to 159 atoms): 40 to 102 s each on 16 vCPUs (AMD EPYC, Intel Xeon).", "RPBE single point on a slab, with a search for lower electronic states, 2 runs (112 to 159 atoms): 36 to 87 s each on 16 vCPUs (AMD EPYC, Intel Xeon).", "rev-vdW-DF2 force constants of an adsorbate by finite differences in the DFT code, 8 runs (159 atoms): 925 to 3,114 s each on 16 vCPUs (AMD EPYC, Intel Xeon)."]}